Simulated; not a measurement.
{"formula": "Bi2ZrO5", "space_group": "Pnma", "property": "Raman spectrum", "method": {"name": "harmonic modes at Γ, from force constants, Born charges and Raman tensors by perturbation theory in r²SCAN, with Placzek's formula for a powder's areas at 532 nm and 300 K, off resonance", "program": "The DFT code, with our own scripts for the modes, their symmetries and their areas", "known_error": "In our tests on 40 insulators, half of 110 measured Raman lines were met within 1.4%, and nine in ten within 7%; the line of largest area was the one that is measured strongest in 8 of 10 crystals (whose spectra we took from memory), and no efficiency was set against a measured one."}, "notes": ["Strongest means of largest area. Widths aren't calculated, and a narrow line may stand taller.", "A mode whose frequency is imaginary or zero has no Raman strength.", "Only a few kinds of bond are examined in naming a mode's motion, so it may also stretch others.", "A negative frequency is an imaginary one.", "Wavevectors q are in the reciprocal axes of the conventional cell.", "The vibrations are calculated without spin–orbit coupling, which can shift them with such heavy atoms.", "The remaining notes are on the crystal's structure and ground state.", "The gap in r²SCAN is typically 20 to 30% too narrow, by our tests.", "With spin–orbit coupling a gap in r²SCAN is usually too narrow, so it needn't be nearer the real one than the gap without."], "caution": "Some of these results are doubtful; see the notes after them.", "values": {"lines_allowed_by_symmetry": 48, "strongest_line_cm-1": 64, "strongest_line_percent_of_area": 21, "strongest_line_efficiency_1e-9_per_cm_per_sr": 950, "total_efficiency_1e-9_per_cm_per_sr": 4600, "lines": [{"frequency_cm-1": -8, "symmetry": "B1g", "area_percent_of_strongest": null, "kinetic_energy_and_motion": "Bi 99%"}, {"frequency_cm-1": 26, "symmetry": "B3g", "area_percent_of_strongest": null, "kinetic_energy_and_motion": "Bi 97%"}, {"frequency_cm-1": 55, "symmetry": "B1g", "area_percent_of_strongest": 1, "kinetic_energy_and_motion": "Bi 95%"}, {"frequency_cm-1": 64, "symmetry": "Ag", "area_percent_of_strongest": 100, "kinetic_energy_and_motion": "Bi 89%"}, {"frequency_cm-1": 65, "symmetry": "B3g", "area_percent_of_strongest": "<1", "kinetic_energy_and_motion": "Bi 72%, O 28%; stretches Bi–O"}, {"frequency_cm-1": 84, "symmetry": "B1g", "area_percent_of_strongest": 10, "kinetic_energy_and_motion": "Bi 95%"}, {"frequency_cm-1": 104, "symmetry": "Ag", "area_percent_of_strongest": 7, "kinetic_energy_and_motion": "Bi 81%"}, {"frequency_cm-1": 105, "symmetry": "B3g", "area_percent_of_strongest": 6, "kinetic_energy_and_motion": "Bi 67%, O 17%, Zr 16%"}, {"frequency_cm-1": 109, "symmetry": "Ag", "area_percent_of_strongest": 9, "kinetic_energy_and_motion": "Bi 78%, Zr 16%"}, {"frequency_cm-1": 112, "symmetry": "B2g", "area_percent_of_strongest": 10, "kinetic_energy_and_motion": "Bi 71%, Zr 26%"}, {"frequency_cm-1": 124, "symmetry": "B2g", "area_percent_of_strongest": "<1", "kinetic_energy_and_motion": "Bi 91%"}, {"frequency_cm-1": 128, "symmetry": "B3g", "area_percent_of_strongest": 3, "kinetic_energy_and_motion": "Bi 52%, O 43%"}, {"frequency_cm-1": 142, "symmetry": "B2g", "area_percent_of_strongest": 11, "kinetic_energy_and_motion": "Bi 94%"}, {"frequency_cm-1": 159, "symmetry": "B1g", "area_percent_of_strongest": 7, "kinetic_energy_and_motion": "O 95%; stretches Bi–O"}, {"frequency_cm-1": 168, "symmetry": "B2g", "area_percent_of_strongest": "<1", "kinetic_energy_and_motion": "Zr 84%"}, {"frequency_cm-1": 176, "symmetry": "Ag", "area_percent_of_strongest": 37, "kinetic_energy_and_motion": "Zr 71%, O 17%"}, {"frequency_cm-1": 189, "symmetry": "Ag", "area_percent_of_strongest": 2, "kinetic_energy_and_motion": "Zr 73%, Bi 16%"}, {"frequency_cm-1": 213, "symmetry": "B2g", "area_percent_of_strongest": 6, "kinetic_energy_and_motion": "Zr 54%, O 28%, Bi 18%"}, {"frequency_cm-1": 239, "symmetry": "Ag", "area_percent_of_strongest": 10, "kinetic_energy_and_motion": "O 69%, Bi 21%"}, {"frequency_cm-1": 241, "symmetry": "B3g", "area_percent_of_strongest": 3, "kinetic_energy_and_motion": "O 84%; stretches Bi–O"}, {"frequency_cm-1": 242, "symmetry": "B1g", "area_percent_of_strongest": 4, "kinetic_energy_and_motion": "O 50%, Zr 45%"}, {"frequency_cm-1": 248, "symmetry": "B2g", "area_percent_of_strongest": 18, "kinetic_energy_and_motion": "O 81%; stretches Bi–O"}, {"frequency_cm-1": 259, "symmetry": "B2g", "area_percent_of_strongest": "<1", "kinetic_energy_and_motion": "O 88%; stretches Bi–O"}, {"frequency_cm-1": 268, "symmetry": "Ag", "area_percent_of_strongest": 19, "kinetic_energy_and_motion": "O 92%"}, {"frequency_cm-1": 272, "symmetry": "B1g", "area_percent_of_strongest": 3, "kinetic_energy_and_motion": "O 59%, Zr 38%"}, {"frequency_cm-1": 297, "symmetry": "B3g", "area_percent_of_strongest": 29, "kinetic_energy_and_motion": "O 98%; stretches Bi–O"}, {"frequency_cm-1": 310, "symmetry": "Ag", "area_percent_of_strongest": 18, "kinetic_energy_and_motion": "O 96%; stretches Bi–O"}, {"frequency_cm-1": 314, "symmetry": "B3g", "area_percent_of_strongest": "<1", "kinetic_energy_and_motion": "Zr 62%, O 33%"}, {"frequency_cm-1": 315, "symmetry": "Ag", "area_percent_of_strongest": 59, "kinetic_energy_and_motion": "O 95%"}, {"frequency_cm-1": 320, "symmetry": "B2g", "area_percent_of_strongest": 8, "kinetic_energy_and_motion": "O 89%; stretches Zr–O"}, {"frequency_cm-1": 339, "symmetry": "B2g", "area_percent_of_strongest": 7, "kinetic_energy_and_motion": "O 94%; stretches Zr–O"}, {"frequency_cm-1": 342, "symmetry": "Ag", "area_percent_of_strongest": 7, "kinetic_energy_and_motion": "O 99%; stretches Bi–O and Zr–O"}, {"frequency_cm-1": 343, "symmetry": "B1g", "area_percent_of_strongest": "<1", "kinetic_energy_and_motion": "O 98%; stretches Bi–O"}, {"frequency_cm-1": 358, "symmetry": "Ag", "area_percent_of_strongest": 31, "kinetic_energy_and_motion": "O 98%"}, {"frequency_cm-1": 395, "symmetry": "B3g", "area_percent_of_strongest": 2, "kinetic_energy_and_motion": "O 96%; stretches Bi–O"}, {"frequency_cm-1": 407, "symmetry": "B2g", "area_percent_of_strongest": 7, "kinetic_energy_and_motion": "O 98%; stretches Bi–O"}, {"frequency_cm-1": 428, "symmetry": "B2g", "area_percent_of_strongest": "<1", "kinetic_energy_and_motion": "O 97%"}, {"frequency_cm-1": 435, "symmetry": "B1g", "area_percent_of_strongest": 7, "kinetic_energy_and_motion": "O 97%; stretches Zr–O"}, {"frequency_cm-1": 438, "symmetry": "B3g", "area_percent_of_strongest": "<1", "kinetic_energy_and_motion": "O 100%; stretches Bi–O and Zr–O"}, {"frequency_cm-1": 462, "symmetry": "Ag", "area_percent_of_strongest": 12, "kinetic_energy_and_motion": "O 99%; stretches Bi–O and Zr–O"}, {"frequency_cm-1": 469, "symmetry": "B2g", "area_percent_of_strongest": "<1", "kinetic_energy_and_motion": "O 99%; stretches Zr–O"}, {"frequency_cm-1": 487, "symmetry": "B1g", "area_percent_of_strongest": "<1", "kinetic_energy_and_motion": "O 92%; stretches Bi–O"}, {"frequency_cm-1": 495, "symmetry": "Ag", "area_percent_of_strongest": 12, "kinetic_energy_and_motion": "O 100%; stretches Zr–O"}, {"frequency_cm-1": 532, "symmetry": "B2g", "area_percent_of_strongest": 2, "kinetic_energy_and_motion": "O 97%; stretches Bi–O"}, {"frequency_cm-1": 549, "symmetry": "B3g", "area_percent_of_strongest": 2, "kinetic_energy_and_motion": "O 99%; stretches Bi–O"}, {"frequency_cm-1": 561, "symmetry": "B1g", "area_percent_of_strongest": "<1", "kinetic_energy_and_motion": "O 99%; stretches Bi–O"}, {"frequency_cm-1": 605, "symmetry": "Ag", "area_percent_of_strongest": 12, "kinetic_energy_and_motion": "O 100%; stretches Bi–O and Zr–O"}, {"frequency_cm-1": 611, "symmetry": "B2g", "area_percent_of_strongest": 2, "kinetic_energy_and_motion": "O 98%; stretches Bi–O and Zr–O"}], "optical_modes_by_where_symmetry_allows_them": {"Raman": "14Ag + 10B1g + 14B2g + 10B3g", "infrared": "13B1u + 9B2u + 13B3u", "neither Raman nor infrared": "10Au"}, "mean_electronic_permittivity": 6.7}, "structure": {"cell": {"a": 9.943, "b": 6.845, "c": 6.28}, "sites": [["Bi", "8d", 0.1731, 0.0003, 0.0208], ["Zr", "4c", 0.4978, 0.25, 0.9387], ["O", "4c", 0.2069, 0.25, 0.6632], ["O", "4c", 0.314, 0.25, 0.1345], ["O", "4c", 0.4917, 0.25, 0.587], ["O", "8d", 0.0843, 0.0308, 0.3464]], "relaxed_in": "r²SCAN", "starting_structure": "a calculated one from the Alexandria database"}, "ground_state": {"method": "r²SCAN", "program": "dft", "energy_above_hull_meV_per_atom": 53, "magnetic_order": "none"}, "notes_on_the_results": {"notes": ["Its lines under 50 cm⁻¹ aren't counted among the strongest, in the shares or in the efficiencies. They lie close to the laser's own line, and their areas go nearly as the inverse square of an unsure frequency. As calculated, and in percent of the strongest line above 50 cm⁻¹, the area is 73 at 26 cm⁻¹.", "In the vibration at 64 cm⁻¹, with the largest move of an atom taken as 0.1 Å, the first-order changes of length include −0.03 to +0.05 Å for Zr–O (2.17 to 2.21 Å long, and changing most at 2.21) and −0.11 to +0.05 Å for Bi–O (2.24 to 2.66 Å long, and changing most at 2.58).", "For the three strongest lines above 50 cm⁻¹, the sites with at least 15% of the kinetic energy are: Bi (89%) in the Ag line at 64 cm⁻¹; O1 (58%) and O3 (35%) in the Ag line at 315 cm⁻¹; Zr (71%) in the Ag line at 176 cm⁻¹. An element's sites are numbered in the structure's order.", "With a least direct gap of only 1.90 eV in r²SCAN, the Raman strengths are rough, and in our test a gap of 1.2 eV gave ZnO the wrong strongest line. They grow fast as a gap narrows, so any error in the gap shows in them, and a laser of 2.33 eV that is near the real gap, or above it, gives other strengths, by resonance.", "The lowest frequency is too near zero to tell whether the crystal would distort, since for such a vibration a real one under 20 cm⁻¹ can't be told from an imaginary one.", "The polar mode at 24 cm⁻¹ is so soft that a small error in the forces would move it far.", "An imaginary mode, Au at 7i cm⁻¹, isn't Raman-active, and so isn't among the lines.", "Its harmonic spectrum, by frozen waves, has a mode of 19i cm⁻¹ at q = (0, 0, 1/2), so the crystal may distort at 0 K, and all of this is for the undistorted structure.", "The remaining notes are on the crystal's structure and ground state.", "The ground state's band edges weren't searched for again with spin–orbit coupling, so its gap with that may be too wide."]}, "run_times": {"this_property": ["r²SCAN DFPT Γ-point phonons, permittivity and Born charges with their ground state (32 atoms, 36 k-points, further k-points of its own for the field's response): 3.0 min on 16 vCPUs (AMD EPYC).", "r²SCAN DFPT Γ-point phonons with their ground state (32 atoms, 150 k-points): 5.3 min on 16 vCPUs (AMD EPYC).", "r²SCAN DFPT Raman tensors and χ⁽²⁾ with their ground state (32 atoms, 48 k-points, 144-point k-mesh for the density and further k-points of its own for the field's response): 9.8 min on 16 vCPUs (Intel Xeon).", "Together these used 4.8 vCPU-hours."]}}